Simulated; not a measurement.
{"formula": "RbInSn", "space_group": "P4/nmm", "property": "band gap", "method": {"name": "HSE06, without phonons or spin–orbit coupling", "program": "dft", "known_error": "In our tests HSE06 closed several narrow gaps, of up to 0.3 eV, and an optical one of 0.75 eV. A zero can also be false where the real crystal has a lower symmetry."}, "caution": "The crystal's structure or ground state is in some doubt; see the notes after the results.", "values": {"band_gap_eV": 0.0, "band_gap_with_spin_orbit_eV": null}, "structure": {"origin_choice": 2, "cell": {"a": 4.93, "c": 8.909}, "sites": [["Rb", "2c", 0.25, 0.25, 0.3417], ["In", "2a", 0.75, 0.25, 0], ["Sn", "2c", 0.25, 0.25, 0.7996]], "relaxed_in": "r²SCAN", "starting_structure": "a calculated one from the Alexandria database"}, "ground_state": {"method": "r²SCAN", "program": "dft", "energy_above_hull_meV_per_atom": 14, "band_gap_eV": 0.0, "band_gap_with_spin_orbit_eV": 0.0, "magnetic_order": "none"}, "notes_on_the_results": {"notes": ["HSE06 with spin–orbit coupling wasn't run, since so plain a metal would have no gap with it either.", "The remaining notes are on the crystal's structure and ground state.", "The crystal lies 14 meV per atom above another structure of this formula, one from Alexandria in space group Pnma."]}, "run_times": {"this_property": ["HSE06 single point with band energies (6 atoms, 64 k-points, bands at 7 k-points): 23 s on 16 vCPUs (Intel Xeon)."]}}